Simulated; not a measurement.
{"formula": "Mg4ZrPt15", "space_group": "P4/mmm", "property": "electric field gradients and quadrupole couplings", "method": {"name": "r²SCAN", "program": "dft", "known_error": "These runs use's own PAW data, which differ from the ground state's."}, "notes": ["The gradients are for atoms at rest. Vzz is the tensor's principal value of largest size. A coupling is the size of eQVzz/h, for the isotope's tabulated quadrupole moment Q (Stone, IAEA, INDC(NDS)-0833, 2021). A site's number counts its element's sites in the structure's order.", "Spin–orbit coupling is left out, which can move the gradients at and beside Pt. In our tests it moved some heavy elements' by next to nothing, and Bi's in Bi₂Se₃ by over half."], "caution": "Some of these results are doubtful; see the notes after them.", "values": {"sites": {"Mg1": {"Vzz_1e21_V_per_m2": 0.07, "asymmetry": 0.0, "isotope": "25Mg", "quadrupole_coupling_size_MHz": 0.328, "highest_NQR_line_MHz": 0.099}, "Mg2": {"Vzz_1e21_V_per_m2": 0.01}, "Zr": {"Vzz_1e21_V_per_m2": -0.6, "asymmetry": 0.0, "isotope": "91Zr", "quadrupole_coupling_size_MHz": 2.57, "highest_NQR_line_MHz": 0.771}, "Pt1": {"Vzz_1e21_V_per_m2": -12.2, "asymmetry": 0.0, "Vzz_axis": "along c"}, "Pt2": {"Vzz_1e21_V_per_m2": -7.0, "asymmetry": 0.25, "Vzz_axis": "at right angles to c"}, "Pt3": {"Vzz_1e21_V_per_m2": -3.3, "asymmetry": 0.0, "Vzz_axis": "along c"}, "Pt4": {"Vzz_1e21_V_per_m2": -5.83, "asymmetry": 0.0, "Vzz_axis": "along c"}, "Pt5": {"Vzz_1e21_V_per_m2": -6.52, "asymmetry": 0.23, "Vzz_axis": "at right angles to c"}, "Pt6": {"Vzz_1e21_V_per_m2": -5.64, "asymmetry": 0.6, "Vzz_axis": "at right angles to c"}}}, "structure": {"cell": {"a": 3.952, "c": 19.683}, "sites": [["Mg", "2g", 0, 0, 0.2037], ["Mg", "2g", 0, 0, 0.4005], ["Zr", "1a", 0, 0, 0], ["Pt", "1c", 0.5, 0.5, 0], ["Pt", "2e", 0, 0.5, 0.5], ["Pt", "2h", 0.5, 0.5, 0.2024], ["Pt", "2h", 0.5, 0.5, 0.401], ["Pt", "4i", 0, 0.5, 0.1026], ["Pt", "4i", 0, 0.5, 0.3018]], "relaxed_in": "r²SCAN", "starting_structure": "a guess, made by putting other elements into another crystal's structure, and relaxing or resizing it with learned potentials"}, "ground_state": {"method": "r²SCAN", "program": "dft", "energy_above_hull_meV_per_atom": 5, "magnetic_order": "none"}, "notes_on_the_results": {"notes": ["By Löwdin's projections in the DFT code, Pt1's d orbitals hold 8.96 electrons, and dxy + dx²−y² − (dxz + dyz)/2 − dz² is 0.00, with z along the axis of Vzz; Pt2's d orbitals hold 9.09 electrons, and dxy + dx²−y² − (dxz + dyz)/2 − dz² is +0.14, with z along the axis of Vzz; Pt5's d orbitals hold 9.02 electrons, and dxy + dx²−y² − (dxz + dyz)/2 − dz² is +0.08, with z along the axis of Vzz. These counts move charge from anions to cations, so they compare only between sites with like neighbours, and to about 0.03 electron. A positive imbalance makes Vzz more positive, but uneven p orbitals, which aren't counted, often outweigh it.", "The gradient at Pt1, Pt2, Pt3, Pt4, Pt5 and Pt6 is what is left of large parts that cancel.", "At Mg1, Mg2 and Zr, a coarser mesh of k-points may change the gradient by up to a quarter, or by 0.04 × 10²¹ V/m² where it is small.", "We haven't compared a gradient at Pt1, Pt2, Pt3, Pt4, Pt5 and Pt6 with measurement, so the known error doesn't cover it.", "At Mg2 the asymmetry comes out as 0.00, and 25Mg's coupling and highest NQR line as 0.045 and 0.014 MHz. Only Vzz is given as a value, and it shows only that the gradient is near zero, since in a metal so small a one may be mostly the k-mesh's noise."]}, "run_times": {"this_property": ["r²SCAN single point with electric field gradients (20 atoms, 676 k-points): 2.1 min on 4 vCPUs (Intel Xeon).", "r²SCAN single point with electric field gradients on a coarser k-mesh as a check (20 atoms, 324 k-points): 98 s on 4 vCPUs (Intel Xeon).", "r²SCAN single point (20 atoms, 864 k-points): 71 s on 16 vCPUs (Intel Xeon).", "Together these used 34 vCPU-minutes."]}}